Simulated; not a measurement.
{"title": "On HfF₄(-111), one Hf atom takes 4 acac in exchange for the surface's halide", "sort": "ligand exchange", "process": "A model of a step in thermal atomic layer etching. Materials and reagents are varied systematically, so this pair needn't be a known or workable etch.", "surface": "HfF₄(-111). The reacting atom is one of the top Hf atoms, chosen for its low coordination. It starts with 6 F as neighbours, of which 2 F are terminal.", "notation": "Each energy is that of its equation's right side less the left, so it's negative where energy is released. What isn't in square brackets is a gas. acac is acetylacetonate.", "series": [{"series": "On fluorides and fluorinated surfaces, a metal atom takes 4 acac in exchange for the surface's halide", "what_changes": "the surface", "here": "HfF₄(-111)"}, {"series": "On surfaces of HfF₄, a metal atom takes 4 acac in exchange for the surface's halide", "what_changes": "the face or the site", "here": "HfF₄(-111)"}, {"series": "On HfF₄(-111), one Hf atom takes 4 of an anionic ligand in exchange for the surface's halide", "what_changes": "the ligand", "here": "acac"}, {"series": "On HfF₄(-111), one Hf atom takes one acac after another", "what_changes": "their number", "here": 4}, {"series": "On fluorides and fluorinated surfaces, a metal atom takes as many acac as its valence", "what_changes": "the surface", "here": "HfF₄(-111)"}], "method": {"slab": "The slab was cut from the crystal, at r²SCAN+rVV10's lattice, as a stoichiometric and nonpolar one whose ending the learned potential PET-MAD chose. Both its sides were relaxed in r²SCAN+rVV10 before its lowest atoms were held. For this record DFT relaxed all but the 69 held atoms of the slab's 195 (Hf₃₉F₁₅₆), in a periodic cell of 12.51 by 15.25 Å at 111° (1.78 nm²) that is 35 Å high.", "dft": "Plane-wave PAW DFT in our DFT code, with a cutoff of 570 eV (around which the plane waves fade out), the Γ point alone, Gaussian smearing of 0.02 eV and a dipole correction. Each gas is one molecule in a box, at the same cutoff. Structures were converged on r²SCAN+rVV10's own forces, to 0.03 eV/Å unless a doubt says otherwise, by our optimiser, in which a learned potential only chooses the next point. Each energy is then a single point with a search for lower electronic states, magnetic ones included. The values in HSE06-D3(BJ), rev-vdW-DF2, RPBE and ωB97M-V are such single points on r²SCAN+rVV10's structures, and not those methods' own minima or saddles. RPBE has no dispersion term, so can put a state that dispersion binds, as it does a large adsorbed molecule, far too high.", "search": "Each changed surface was searched with the potential PET-MAD-S 1.6, learned from r²SCAN without spin, with D3(BJ) added, in 480 to 528 relaxations from random starts, short hot dynamics, ligands placed anew and hops of anions. Only forms in which every ligand is whole and bonded to the reacting atom, and no other metal atom has moved by over 1.6 Å, were counted. Those counts include a deeper search, from new starts and with more moves of anions, for the surface with 3 acac on its Hf atom and 3 F fewer, the surface with 4 acac on its Hf atom and 4 F fewer and the surface without its Hf atom and 4 F. The vacancy was also searched without the limit on moves, which gained 0.1 eV at most. More starts were then made from these states' forms and their relatives' (with other ligands, or more or fewer, on this slab or a like one), and most were first relaxed and ranked with a second learned potential. Such a start led DFT to the given form of [the surface with 3 acac on its Hf atom and 3 F fewer]. This record's counts and times leave out that ranking, and the starts that weren't kept. Molecules' shapes and spins were searched with the learned potential OrbMol-v2. DFT relaxed the lowest one or few of each, and its own lowest is given. A lower form may exist.", "crystal": "The bulk crystal is HfF₄ in the space group C2/c, relaxed in r²SCAN+rVV10, with a 3×3×4 mesh of k-points."}, "known_errors": ["This sort missed our check against the temperatures at which chlorosilanes and TiCl₄ begin to etch fluoride powders, which tests only an order. Over 17 cases, the energy of an atom's whole removal from one flat face in r²SCAN+rVV10 put 28 of 38 like pairs (74%) in the measured order, where the mark was 75% and chance gives 50%. Those cases rest on seven slabs, and no other ligand or sort of surface was tested.", "A search with twice the effort and another seed led DFT to a form of one of the changed surfaces over 0.1 eV lower in 11 of 46 repeated cases (by up to 1.33 eV). Those repeats were made without any deeper search. On halides, slabs with 1.5 to 2.1 times the atoms changed 12 cases' energies by 0.076 eV on average (2.1% of their mean size), and by at most 0.22. VASP, on the same structures and where it found the same total moments, changed 26 cases' energies by 0.035 eV on average (1.3% of their mean size), and by at most 0.18. A finer k-mesh changed 24 cases' energies by 0.007 eV on average (0.2% of their mean size), and by at most 0.08.", "With two or more ligands on the atom, one search alone can miss a far lower form. ", "Molecules and crystals passed our check of the changes between like cases, against measured or tabulated enthalpies, which include the vibrations that these energies lack. r²SCAN+rVV10's mean errors, with their shares of the enthalpies' mean size, were 0.17 eV (5%) for 19 sublimations of halides, 0.10 eV (9%) for 13 gaseous dimers and adducts, 0.31 eV (33%) for 9 gas reactions that each exchange two to four F for Cl (half of it from InF₃ alone) and 0.33 eV (35%) for 4 reactions that form gaseous acetylacetonates. In the first two groups its values mostly lie above the enthalpies. On r²SCAN+rVV10's structures the four shares were 4, 8, 50 and 52% in HSE06-D3(BJ); 11, 10, 39 and 46% in rev-vdW-DF2; 43, 42, 41 and 53% in RPBE; 4, 5, 35 and 24% in ωB97M-V.", "Energies are electronic ones, extrapolated to no smearing, with no zero-point, thermal or entropy terms and no spin–orbit coupling. They hold for this slab and coverage, and the slab's size wasn't varied for this case.", "These are differences between minima. No barrier was calculated, nor any decomposition of the ligands, and each gas is the one written molecule, though some would condense or form larger ones."], "doubts": ["Some of these results are doubtful; see the notes after them."], "values": [{"quantity": "energy to take up the last ligand from its acid", "definition": "[the surface with 3 acac on its Hf atom and 3 F fewer] + Hacac → [the surface with 4 acac on its Hf atom and 4 F fewer] + HF", "eV": {"r²SCAN+rVV10": 0.54, "HSE06-D3(BJ)": 0.69, "rev-vdW-DF2": 0.75, "RPBE": 2.16, "ωB97M-V": 0.35}, "agreement": "The 4 methods with dispersion agree on the sign, and span 0.40 eV, or 74% of r²SCAN+rVV10's value. RPBE, without dispersion, has the same sign as r²SCAN+rVV10."}, {"quantity": "energy for the atom to leave with its ligands", "definition": "[the surface with 4 acac on its Hf atom and 4 F fewer] → [the surface without its Hf atom and 4 F] + Hf(acac)₄", "eV": {"r²SCAN+rVV10": 3.48, "HSE06-D3(BJ)": 3.11, "rev-vdW-DF2": 2.41, "RPBE": -2.06, "ωB97M-V": 3.52}, "agreement": "The 4 methods with dispersion agree on the sign, and span 1.11 eV, or 32% of r²SCAN+rVV10's value. RPBE, without dispersion, has the opposite sign to r²SCAN+rVV10."}, {"quantity": "energy for the atom to leave as its plain halide", "definition": "[the starting surface] → [the surface without its Hf atom and 4 F] + HfF₄", "eV": {"r²SCAN+rVV10": 2.96, "HSE06-D3(BJ)": 2.79, "rev-vdW-DF2": 2.35, "RPBE": 1.16, "ωB97M-V": 2.95}, "agreement": "The 4 methods with dispersion agree on the sign, and span 0.61 eV, or 21% of r²SCAN+rVV10's value. RPBE, without dispersion, has the same sign as r²SCAN+rVV10."}, {"quantity": "energy of the whole removal from this site", "definition": "[the starting surface] + 4 Hacac → [the surface without its Hf atom and 4 F] + Hf(acac)₄ + 4 HF", "eV": {"r²SCAN+rVV10": 2.92, "HSE06-D3(BJ)": 2.85, "rev-vdW-DF2": 2.7, "RPBE": 3.05, "ωB97M-V": 2.51}, "agreement": "The 4 methods with dispersion agree on the sign, and span 0.41 eV, or 14% of r²SCAN+rVV10's value. RPBE, without dispersion, has the same sign as r²SCAN+rVV10."}, {"quantity": "energy of the whole removal from the bulk crystal", "definition": "[one Hf atom's share of the bulk crystal] + 4 Hacac → Hf(acac)₄ + 4 HF", "eV": {"r²SCAN+rVV10": 2.68, "HSE06-D3(BJ)": 2.44, "rev-vdW-DF2": 2.33, "RPBE": 2.37, "ωB97M-V": 2.33}, "agreement": "The 4 methods with dispersion agree on the sign, and span 0.35 eV, or 13% of r²SCAN+rVV10's value. RPBE, without dispersion, has the same sign as r²SCAN+rVV10."}, {"quantity": "energy to take up the last ligand from another reagent", "definition": "[the surface with 3 acac on its Hf atom and 3 F fewer] + Sn(acac)₂ → [the surface with 4 acac on its Hf atom and 4 F fewer] + SnF(acac)", "eV": {"r²SCAN+rVV10": 0.31, "HSE06-D3(BJ)": 0.46, "rev-vdW-DF2": 0.49, "RPBE": 1.59, "ωB97M-V": 0.2}, "agreement": "The 4 methods with dispersion agree on the sign, and span 0.29 eV, or 94% of r²SCAN+rVV10's value. RPBE, without dispersion, has the same sign as r²SCAN+rVV10."}, {"quantity": "energy of the whole removal from this site by that reagent", "definition": "[the starting surface] + 4 Sn(acac)₂ → [the surface without its Hf atom and 4 F] + Hf(acac)₄ + 4 SnF(acac)", "eV": {"r²SCAN+rVV10": 2.0, "HSE06-D3(BJ)": 1.94, "rev-vdW-DF2": 1.65, "RPBE": 0.78, "ωB97M-V": 1.92}, "agreement": "The 4 methods with dispersion agree on the sign, and span 0.35 eV, or 18% of r²SCAN+rVV10's value. RPBE, without dispersion, has the same sign as r²SCAN+rVV10."}], "notes": ["In the search for the surface with 3 acac on its Hf atom and 3 F fewer, the learned potential met a form 0.63 eV below the given one, in which a ligand was no longer bonded to the reacting atom, and which DFT didn't calculate. That form was passed over, so the state may be metastable.", "In the search for the surface with 4 acac on its Hf atom and 4 F fewer, the learned potential met a form 0.74 eV below its own lowest, in which a ligand was no longer bonded to the reacting atom, and which DFT didn't calculate. That form was passed over, so the state may be metastable.", "With 4 acac, 1 of the surface's own F has gone to a new site, and that state's energy includes this, on which the methods can differ much."], "states": {"about": "All of these are r²SCAN+rVV10's, unless a key names another method. An atom's number is its place in the cell, and a bonded neighbour is any atom within about 1.3 times the sum of the covalent radii. A slab's gap and edges are those of the whole thin slab at its k-points, surface states and underside included, so they aren't the material's own. Where a molecule has no bound empty level, its LUMO is a state of its box. The dipole is the whole cell's, and is positive where its positive end is on top. Numbers differ from state to state. Positions are those of the reacting atom, its ligands and their bonded neighbours, or of the atoms around a vacancy, with the vacuum along +z.", "each": [{"state": "the starting surface", "formula": "Hf₃₉F₁₅₆", "bonded_neighbours_Å": {"Hf13": "F174 1.88, F175 1.88, F153 2.07, F76 2.08, F77 2.09, F82 2.13"}, "bonds_that_tie_it_to_the_surface_Å": {"Hf13": [2.07, 2.08, 2.09, 2.13]}, "bader_charges_e": {"Hf13": 2.89}, "gap_eV": {"r²SCAN+rVV10": 6.02, "HSE06-D3(BJ)": 7.61}, "band_edges_from_the_vacuum_eV": {"r²SCAN+rVV10": {"highest_filled": -10.51, "lowest_empty": -4.49}, "HSE06-D3(BJ)": {"highest_filled": -11.7, "lowest_empty": -4.09}}, "dipole_e_Å": -0.11, "positions_Å": "Hf13 6.33 10.29 19.48; F76 5.63 12.05 18.63; F77 7.32 10.35 17.64; F82 4.81 9.64 18.13; F153 6.89 8.31 19.21; F174 7.81 11.00 20.38; F175 5.08 10.06 20.86"}, {"state": "the surface with 3 acac on its Hf atom and 3 F fewer", "formula": "Hf₃₉C₁₅H₂₁O₆F₁₅₃", "other_starts_relaxed_by_dft_lie_higher_by_eV": [0.22, 0.26, 0.33, 0.47], "bonded_neighbours_Å": {"Hf13": "O207 2.02, O199 2.06, O193 2.08, O221 2.25, F82 2.07, F77 2.08, F153 2.23, F76 2.56"}, "bonds_that_tie_it_to_the_surface_Å": {"Hf13": [2.07, 2.08, 2.23, 2.56]}, "ligands'_bonds_to_metal_atoms_Å": ["acac: O193–Hf13 2.08, O199–Hf13 2.06", "acac: O207–Hf13 2.02, O213–Hf36 2.04", "acac: O221–Hf13 2.25, O221–Hf36 2.62, O227–Hf36 2.09"], "rise_from_its_starting_place_Å": -0.08, "bader_charges_e": {"Hf13": 2.86, "O193": -1.25, "O199": -1.24, "O207": -1.27, "O213": -1.26, "O221": -1.25, "O227": -1.25, "sum over the ligands": -1.76}, "gap_eV": {"r²SCAN+rVV10": 3.16, "HSE06-D3(BJ)": 3.97}, "dipole_e_Å": 2.05}, {"state": "the surface with 4 acac on its Hf atom and 4 F fewer", "formula": "Hf₃₉C₂₀H₂₈O₈F₁₅₂", "other_starts_relaxed_by_dft_lie_higher_by_eV": [0.0, 0.93, 1.14, 1.26], "bonded_neighbours_Å": {"Hf13": "O206 2.09, O192 2.11, O240 2.12, O220 2.15, O226 2.15, F81 2.12, F75 2.17, F173 2.30"}, "bonds_that_tie_it_to_the_surface_Å": {"Hf13": [2.12, 2.17, 2.3]}, "ligands'_bonds_to_metal_atoms_Å": ["acac: O192–Hf13 2.11, O198–Hf36 1.98", "acac: O206–Hf13 2.09, O212–Hf9 2.04", "acac: O220–Hf13 2.15, O226–Hf13 2.15", "acac: O234–Hf12 2.02, O240–Hf13 2.12"], "rise_from_its_starting_place_Å": 0.24, "bader_charges_e": {"Hf13": 2.87, "O192": -1.25, "O198": -1.25, "O206": -1.26, "O212": -1.25, "O220": -1.23, "O226": -1.26, "O234": -1.26, "O240": -1.24, "sum over the ligands": -2.42}, "gap_eV": {"r²SCAN+rVV10": 2.97, "HSE06-D3(BJ)": 3.78}, "band_edges_from_the_vacuum_eV": {"r²SCAN+rVV10": {"highest_filled": -5.66, "lowest_empty": -2.69}, "HSE06-D3(BJ)": {"highest_filled": -6.1, "lowest_empty": -2.32}}, "dipole_e_Å": 2.39, "positions_Å": "Hf9 4.89 13.31 17.00; Hf12 1.14 11.19 18.02; Hf13 5.82 10.56 19.72; Hf36 7.27 6.60 17.68; F75 4.94 11.63 18.05; F81 5.05 9.24 18.25; F173 7.20 10.74 17.88; O192 7.51 9.33 19.98; C193 8.36 8.95 20.84; C194 9.21 10.00 21.47; C195 8.54 7.60 21.22; C196 7.89 6.51 20.69; C197 8.04 5.14 21.24; O198 7.11 6.60 19.65; H199 9.86 10.40 20.69; H200 9.83 9.61 22.28; H201 8.58 10.82 21.82; H202 9.24 7.41 22.02; H203 7.05 4.73 21.48; H204 8.70 5.10 22.10; H205 8.43 4.48 20.46; O206 6.58 12.51 19.89; C207 6.72 13.52 20.66; C208 7.85 13.50 21.63; C209 5.87 14.64 20.64; C210 4.81 14.92 19.78; C211 4.03 16.18 19.98; O212 4.47 14.17 18.81; H213 7.63 12.75 22.39; H214 8.02 14.46 22.09; H215 8.76 13.19 21.11; H216 6.10 15.41 21.37; H217 4.69 17.01 20.24; H218 3.32 16.03 20.79; H219 3.44 16.41 19.09; O220 4.93 8.82 20.60; C221 4.90 8.26 21.73; C222 4.25 6.92 21.78; C223 5.42 8.85 22.89; C224 6.04 10.09 22.88; C225 6.56 10.69 24.15; O226 6.23 10.80 21.82; H227 4.59 6.31 20.94; H228 3.17 7.04 21.63; H229 4.42 6.40 22.72; H230 5.34 8.32 23.83; H231 6.36 10.07 25.01; H232 6.11 11.68 24.29; H233 7.64 10.85 24.06; O234 1.44 10.08 19.68; C235 1.31 10.07 20.96; C236 0.22 9.20 21.50; C237 2.13 10.80 21.81; C238 3.30 11.50 21.47; C239 3.77 12.55 22.43; O240 3.96 11.31 20.40; H241 -0.06 9.49 22.51; H242 0.60 8.18 21.53; H243 -0.63 9.22 20.83; H244 1.80 10.88 22.83; H245 3.42 12.36 23.44; H246 3.33 13.49 22.08; H247 4.85 12.65 22.41"}, {"state": "Hacac", "formula": "C₅H₈O₂", "bonded_neighbours_Å": {"H1": "O8 1.03"}, "bader_charges_e": {"H1": 0.65, "O8": -1.2}}, {"state": "HF", "formula": "HF", "bonded_neighbours_Å": {"H1": "F2 0.92"}, "bader_charges_e": {"H1": 0.72, "F2": -0.72}}, {"state": "the surface without its Hf atom and 4 F", "formula": "Hf₃₈F₁₅₂", "other_starts_relaxed_by_dft_lie_higher_by_eV": [0.0, 0.03, 0.03, 0.12], "bonded_neighbours_Å": {"F170": "Hf32 2.03, Hf9 2.42", "F75": "Hf35 2.17, Hf11 2.18", "Hf9": "8 F at 1.87 to 2.57", "Hf35": "F174 1.87, F149 2.04, F161 2.04, F155 2.13, F139 2.15, F75 2.17, F152 2.21", "Hf32": "F170 2.03, F152 2.04, F79 2.04, F80 2.07, F73 2.10, F154 2.11, F142 2.14", "F149": "Hf35 2.04, Hf20 2.21", "Hf20": "8 F at 1.90 to 2.27"}, "gap_eV": {"r²SCAN+rVV10": 6.05, "HSE06-D3(BJ)": 7.62}, "dipole_e_Å": 0.03, "positions_Å": "Hf9 4.80 12.93 17.19; Hf20 10.87 8.55 17.15; Hf32 4.08 8.89 16.50; Hf35 7.25 6.85 17.81; F75 7.18 8.93 17.17; F149 9.14 7.55 18.10; F170 4.79 10.53 17.47"}, {"state": "Hf(acac)₄", "formula": "HfC₂₀H₂₈O₈", "other_starts_relaxed_by_dft_lie_higher_by_eV": [0.0], "bonded_neighbours_Å": {"Hf1": "8 O at 2.15 to 2.19"}, "bader_charges_e": {"Hf1": 2.81, "O2": -1.24, "O8": -1.24, "O16": -1.24, "O22": -1.24, "O30": -1.24, "O36": -1.24, "O44": -1.24, "O50": -1.24}, "homo_lumo_gap_eV": {"r²SCAN+rVV10": 3.56, "HSE06-D3(BJ)": 4.37}, "positions_Å": "Hf1 10.89 11.56 10.70; O2 10.85 9.41 10.53; C3 11.74 8.51 10.58; C4 11.23 7.12 10.84; C5 13.10 8.73 10.40; C6 13.60 9.99 10.04; C7 15.05 10.17 9.71; O8 12.89 11.04 9.97; H9 10.46 6.87 10.10; H10 10.74 7.10 11.82; H11 12.02 6.37 10.81; H12 13.78 7.89 10.43; H13 15.14 10.59 8.70; H14 15.61 9.23 9.76; H15 15.49 10.90 10.40; O16 9.60 13.33 10.81; C17 8.40 13.51 11.17; C18 7.79 14.83 10.76; C19 7.65 12.59 11.91; C20 8.23 11.42 12.42; C21 7.43 10.52 13.31; O22 9.42 11.06 12.20; H23 8.41 15.64 11.14; H24 6.77 14.94 11.11; H25 7.81 14.89 9.67; H26 6.64 12.84 12.17; H27 7.35 9.54 12.83; H28 6.43 10.90 13.51; H29 7.96 10.38 14.25; O30 11.94 10.87 12.50; C31 13.03 11.21 13.06; C32 13.56 10.25 14.09; C33 13.72 12.39 12.77; C34 13.19 13.36 11.93; C35 13.90 14.67 11.74; O36 12.10 13.24 11.29; H37 12.80 10.09 14.85; H38 14.48 10.60 14.55; H39 13.73 9.28 13.61; H40 14.64 12.60 13.30; H41 13.21 15.49 11.98; H42 14.17 14.78 10.69; H43 14.79 14.75 12.35; O44 11.18 12.52 8.80; C45 10.40 12.93 7.89; C46 11.00 13.92 6.93; C47 9.08 12.51 7.74; C48 8.53 11.51 8.55; C49 7.15 10.99 8.26; O50 9.13 10.99 9.53; H51 11.30 14.81 7.49; H52 10.31 14.20 6.14; H53 11.91 13.50 6.50; H54 8.50 12.90 6.91; H55 6.69 11.46 7.39; H56 6.52 11.15 9.14; H57 7.21 9.91 8.11"}, {"state": "HfF₄", "formula": "HfF₄", "bonded_neighbours_Å": {"Hf1": "F5 1.89, F2 1.89, F4 1.89, F3 1.89"}, "bader_charges_e": {"Hf1": 2.78, "F5": -0.69}}, {"state": "Sn(acac)₂", "formula": "SnC₁₀H₁₄O₄", "bonded_neighbours_Å": {"Sn1": "O8 2.15, O22 2.15, O2 2.26, O16 2.26"}, "bader_charges_e": {"Sn1": 1.45, "O22": -1.25}}, {"state": "SnF(acac)", "formula": "SnC₅H₇O₂F", "bonded_neighbours_Å": {"Sn1": "F2 1.96, O9 2.13, O3 2.13"}, "bader_charges_e": {"Sn1": 1.44, "F2": -0.76, "O9": -1.25}}]}, "notes_on_the_results": {"doubts": ["In the surface with 4 acac on its Hf atom and 4 F fewer the ligands come within 2.3 Å of their periodic images, so its energy is that of a crowded layer."]}, "run_times": ["r²SCAN+rVV10 relaxation in our DFT code, with the learned potential PET-MAD choosing the steps, 22 runs (190 to 247 atoms): 114 to 1,112 s each on 16 vCPUs (AMD EPYC, AMD EPYC 9755, Intel Xeon).", "r²SCAN+rVV10 single point in our DFT code, with a search for lower electronic states, 22 runs (190 to 247 atoms): 252 to 1,420 s each on 16 vCPUs (AMD EPYC, AMD EPYC 9755, Intel Xeon).", "search for low forms with the learned potential PET-MAD and D3(BJ), 12 runs (190 to 247 atoms): 4,621 to 11,342 s each on 16 vCPUs (AMD EPYC).", "rev-vdW-DF2 single point in our DFT code, with a search for lower electronic states, 5 runs (190 to 247 atoms): 109 to 400 s each on 16 vCPUs (AMD EPYC, AMD EPYC 9755, Intel Xeon).", "RPBE single point in our DFT code, with a search for lower electronic states, 5 runs (190 to 247 atoms): 140 to 317 s each on 16 vCPUs (AMD EPYC 9755, Intel Xeon).", "HSE06-D3(BJ) single point in our DFT code, with a search for lower electronic states (195 atoms): 31 s on one H200.", "ωB97M-V single point in our DFT code, with a search for lower electronic states (195 atoms): 111 s on one H200.", "HSE06-D3(BJ) single point in our DFT code, with a search for lower electronic states, 4 runs (190 to 247 atoms): 33 to 46 s each on one H100.", "ωB97M-V single point in our DFT code, with a search for lower electronic states, 4 runs (190 to 247 atoms): 108 to 135 s each on one H100.", "search for a molecule's low forms with the learned potential OrbMol-v2, 6 runs (2 to 57 atoms): 16 to 932 s each on 8 vCPUs (AMD EPYC, Intel Xeon).", "r²SCAN+rVV10 relaxation of a molecule in our DFT code, with the learned potential OrbMol-v2 choosing the steps, 7 runs (2 to 57 atoms): 12 to 823 s each on 16 vCPUs (AMD EPYC).", "r²SCAN+rVV10 single point of a molecule in our DFT code, with a search for lower electronic states, 4 runs (2 to 16 atoms): 32 to 57 s each on 8 vCPUs (AMD EPYC).", "rev-vdW-DF2 single point of a molecule in our DFT code, with a search for lower electronic states, 4 runs (2 to 16 atoms): 18 to 34 s each on 8 vCPUs (AMD EPYC).", "RPBE single point of a molecule in our DFT code, with a search for lower electronic states, 4 runs (2 to 16 atoms): 9 to 20 s each on 8 vCPUs (AMD EPYC).", "HSE06-D3(BJ) single point of a molecule in our DFT code, with a search for lower electronic states, 5 runs (5 to 57 atoms): 11 to 19 s each on one H200.", "ωB97M-V single point of a molecule in our DFT code, with a search for lower electronic states, 4 runs (15 to 57 atoms): 21 to 52 s each on one H200.", "HSE06-D3(BJ) single point of a molecule in our DFT code, with a search for lower electronic states (2 atoms): 19 s on 8 vCPUs (AMD EPYC).", "ωB97M-V single point of a molecule in our DFT code, with a search for lower electronic states (2 atoms): 66 s on 8 vCPUs (AMD EPYC).", "r²SCAN+rVV10 single point of a molecule in our DFT code, with a search for lower electronic states, 3 runs (29 to 57 atoms): 47 to 133 s each on 16 vCPUs (AMD EPYC).", "rev-vdW-DF2 single point of a molecule in our DFT code, with a search for lower electronic states, 2 runs (29 to 57 atoms): 32 to 49 s each on 16 vCPUs (AMD EPYC).", "RPBE single point of a molecule in our DFT code, with a search for lower electronic states, 2 runs (29 to 57 atoms): 17 to 44 s each on 16 vCPUs (AMD EPYC).", "ωB97M-V single point of a molecule in our DFT code, with a search for lower electronic states (5 atoms): 17 s on one H100.", "r²SCAN+rVV10 single point of the bulk crystal in our DFT code, with a search for lower electronic states (30 atoms): 32 s on 16 vCPUs (AMD EPYC).", "rev-vdW-DF2 single point of the bulk crystal in our DFT code, with a search for lower electronic states (30 atoms): 13 s on 16 vCPUs (AMD EPYC).", "RPBE single point of the bulk crystal in our DFT code, with a search for lower electronic states (30 atoms): 12 s on 16 vCPUs (AMD EPYC).", "HSE06-D3(BJ) single point of the bulk crystal in our DFT code, with a search for lower electronic states (30 atoms): 26 s on one H200.", "ωB97M-V single point of the bulk crystal in our DFT code, with a search for lower electronic states (30 atoms): 43 s on one H200."]}